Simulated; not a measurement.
{"material": "Sc₅Sn₃ on InP(001)", "family": "metallic compounds on III–V and II–VI semiconductors", "design": {"semiconductor": "InP", "face": "(001)", "contact": "Sc5Sn3"}, "name": "Sc₅Sn₃ on InP(001)", "semiconductor": "InP", "semiconductor_face": "(001)", "contact": "Sc5Sn3", "contact_structure": "relaxed from COD 8104090", "contact_space_group": "P6_3/mcm", "spin": "none, so any magnetic order is left out", "terminating_element": null, "segregated_element": null, "method": "Periodic cells of alternating semiconductor and contact, each with two interfaces and its own orientation of the contact, which takes the strain. The learned potential PET-MAD chose each cell's endings and arrangement. Our DFT code then relaxed all but the semiconductor's middle in r²SCAN (PAW, 480 eV). A barrier joins r²SCAN's Fermi level to the bulk's HSE06 band edges through the electrostatic potential in that middle, with spin–orbit coupling in the valence edge. It and the interface energy are means of the cell's two interfaces. The interface energy is against the bulk semiconductor and the strained contact, whose strain energy is the learned potential's, at the chemical potentials given, and against the pure element for any added atoms. A relaxation has settled once its forces are under 0.12 eV/Å and the next step promises under 0.03 eV, or once they are under 0.35 eV/Å and two steps have gained under 0.03 eV.", "check_against_measurements": {"summary": "This method failed its comparison with measurements on such contacts. Against 47 published barriers of cleanly laid contacts on III–V crystals, nearly all pure metals and two on an antimony-covered face, it was 0.30 eV off (root mean square), and 0.19 eV too low on average. The difference between two contacts on one crystal was 0.22 eV off, which is worse than the 0.17 eV of predicting none, though the difference between two semiconductors under one metal did beat that. These compounds, the ordered alloys and interface energies are unchecked. So these values are this method's, and aren't known to be a real contact's.", "properties": {}}, "notes": ["every interface is clean and at 0 K; the search lets the outer 3 to 4 Å of each crystal mix, which for a reactive metal can take up most or all of the contact, as that may be only 11 Å thick", "the search is short and can miss the lowest arrangement, and the barriers have no image lowering or band bending", "the k-mesh is shifted to leave out the zone's centre, so states at a band's very edge aren't sampled; a negative barrier means that the Fermi level lies in the band, and its size is rough", "VASP supplied the band edges' small steps from the k-mesh to the true extrema, and the spin–orbit shift"], "caution": "Some of these results are doubtful; see the notes after them.", "electron_barrier_eV": 0.18, "hole_barrier_eV": 1.16, "hse06_band_gap_eV": 1.34, "interface_energy_J_per_m2": -0.94, "values_are": "means over the cells", "cells_without_a_result": 0, "barrier_standard_error_eV": 0.1, "barrier_standard_error_is": "from the 0.14 eV by which such a contact's cells usually scatter", "chemical_potentials_against_the_elements_eV": {"In": -0.38, "P": -0.38, "Sc": -0.66, "Sn": -1.1}, "cells": [{"contact_face": "(10-10)", "contact_strains_percent": [2.8, -0.9], "area_angstrom2": 104.6, "formula": "In48P56Sc41Sn16", "electron_barrier_eV": 0.16, "hole_barrier_eV": 1.18, "interface_energy_J_per_m2": -0.92, "rough_electron_barriers_at_the_semiconductors_upper_and_lower_faces_from_the_field_in_its_middle_eV": [-0.01, 0.32], "k_mesh": [4, 2, 1], "largest_force_eV_per_angstrom": 0.085, "relaxation_settled": true, "thickest_mixed_layer_angstrom": 4.4, "contact_atoms": 57, "contact_atoms_over_3.6_angstrom_from_the_semiconductors": 26, "structure_from_the_learned_potential": {"lattice_angstrom": [[8.349, 0.0, 0.0], [0.0, 12.523, 0.0], [1.897, -4.549, 37.896]], "species": ["Sc", "Sn", "Sn", "Sc", "Sn", "Sn", "Sc", "Sc", "P", "Sc", "Sc", "Sc", "Sc", "Sc", "Sc", "Sc", "P", "P", "P", "P", "Sc", "P", "P", "In", "Sc", "In", "In", "In", "In", "In", "P", "P", "P", "P", "P", "P", "In", "In", "In", "In", "In", "In", "P", "P", "P", "P", "P", "P", "In", "In", "In", "In", "In", "In", "P", "P", "P", "P", "P", "P", "In", "In", "In", "In", "In", "In", "P", "P", "P", "P", "P", "P", "In", "In", "In", "In", "In", "In", "P", "P", "P", "P", "P", "P", "In", "In", "In", "In", "In", "In", "P", "P", "P", "P", "P", "P", "In", "In", "In", "In", "In", "In", "P", "P", "P", "P", "P", "P", "In", "In", "In", "In", "In", "In", "Sc", "P", "P", "P", "P", "P", "Sc", "Sc", "P", "Sc", "Sc", "Sc", "Sc", "Sc", "Sc", "P", "Sn", "Sn", "Sn", "Sc", "Sc", "Sn", "Sc", "Sc", "Sc", "Sc", "Sc", "Sc", "Sc", "Sc", "Sc", "Sn", "Sn", "Sn", "Sn", "Sn", "Sn", "Sn", "Sn", "Sc", "Sc", "Sc", "Sc", "Sc", "Sc", "Sc", "Sc"], "cartesian_positions_angstrom": [[3.234, 8.047, -15.497], [0.156, 7.902, -15.448], [1.904, 4.825, -15.407], [7.152, 11.027, -15.424], [1.9, 11.079, -15.421], [0.196, 1.491, -15.342], [3.228, 1.534, -15.334], [7.274, 4.804, -15.194], [5.232, 3.223, -15.121], [4.429, 5.384, -13.834], [6.151, 8.227, -13.632], [6.034, 1.273, -13.526], [4.065, 10.923, -13.267], [1.032, 9.462, -13.112], [1.276, 6.376, -12.992], [1.545, 3.08, -12.971], [3.554, 8.11, -12.965], [6.843, 10.895, -12.868], [3.299, 0.944, -12.808], [6.787, 5.775, -12.731], [0.837, 12.47, -12.71], [7.853, 2.005, -11.893], [3.109, 4.829, -11.748], [7.941, 7.722, -11.105], [5.235, 6.071, -10.652], [2.495, 10.539, -10.606], [5.508, 10.595, -10.427], [3.137, 2.096, -10.234], [6.007, 2.156, -10.08], [1.683, 6.095, -9.925], [6.195, 8.298, -9.22], [2.195, -0.001, -8.949], [2.198, 8.44, -8.957], [6.182, 4.41, -8.872], [6.312, 12.47, -8.835], [1.989, 3.96, -8.654], [4.214, 12.51, -7.366], [4.15, 4.197, -7.314], [4.152, 8.359, -7.36], [0.102, 12.505, -7.464], [-0.137, 4.146, -7.296], [-0.019, 8.39, -7.515], [4.182, 2.08, -5.889], [4.186, 6.291, -5.883], [4.197, 10.43, -5.894], [-0.024, 2.026, -5.896], [-0.012, 6.316, -5.946], [0.004, 10.424, -5.95], [6.262, 10.436, -4.428], [6.262, 2.087, -4.428], [6.262, 6.262, -4.428], [2.087, 10.436, -4.428], [2.087, 2.087, -4.428], [2.087, 6.262, -4.428], [6.262, 0.0, -2.952], [6.262, 4.174, -2.952], [6.262, 8.349, -2.952], [2.087, 0.0, -2.952], [2.087, 4.174, -2.952], [2.087, 8.349, -2.952], [0.0, 8.349, -1.476], [0.0, 12.524, -1.476], [0.0, 4.174, -1.476], [4.174, 8.349, -1.476], [4.174, 12.524, -1.476], [4.174, 4.174, -1.476], [0.0, 10.436, 0.0], [0.0, 2.087, 0.0], [0.0, 6.262, 0.0], [4.174, 10.436, 0.0], [4.174, 2.087, 0.0], [4.174, 6.262, 0.0], [2.087, 6.262, 1.476], [2.087, 10.436, 1.476], [2.087, 2.087, 1.476], [6.262, 6.262, 1.476], [6.262, 10.436, 1.476], [6.262, 2.087, 1.476], [2.087, 8.349, 2.952], [2.087, 0.0, 2.952], [2.087, 4.174, 2.952], [6.262, 8.349, 2.952], [6.262, 0.0, 2.952], [6.262, 4.174, 2.952], [4.174, 4.174, 4.428], [4.174, 8.349, 4.428], [4.174, 12.524, 4.428], [0.0, 4.174, 4.428], [0.0, 8.349, 4.428], [0.0, 0.0, 4.428], [4.147, 6.263, 5.913], [4.148, 10.438, 5.91], [4.196, 2.085, 5.923], [0.009, 6.26, 5.918], [-0.028, 10.436, 5.899], [0.03, 2.085, 5.939], [6.282, 2.078, 7.394], [6.25, 6.199, 7.331], [6.24, 10.412, 7.363], [2.119, 2.08, 7.414], [2.076, 6.325, 7.426], [2.047, 10.503, 7.361], [2.411, 4.198, 8.804], [1.949, 8.458, 8.862], [6.236, 12.498, 8.887], [6.164, 8.237, 8.902], [2.053, 12.529, 8.989], [6.419, 4.183, 8.998], [4.028, 8.978, 10.228], [0.411, 4.156, 10.266], [4.18, 11.857, 10.302], [4.316, 3.197, 10.387], [8.274, 9.045, 10.4], [8.285, 12.223, 10.455], [6.142, 6.301, 10.867], [0.274, 6.523, 11.476], [4.439, 7.618, 12.415], [1.103, 2.581, 12.545], [5.776, 4.318, 12.573], [4.626, 0.19, 12.734], [6.976, 1.709, 12.739], [7.361, 10.832, 12.858], [1.508, 9.993, 12.906], [1.83, 0.107, 13.229], [8.204, 4.822, 13.309], [1.977, 7.346, 13.282], [3.994, 10.031, 13.36], [3.713, 2.937, 13.34], [5.011, 6.102, 14.55], [2.618, 4.986, 14.71], [7.975, 0.122, 15.248], [6.25, 9.542, 15.254], [7.877, 6.965, 15.21], [1.048, 2.85, 15.23], [4.883, 0.265, 15.279], [6.3, 3.165, 15.253], [0.973, 9.762, 15.372], [1.896, 6.458, 16.831], [1.95, 0.162, 16.994], [3.943, 9.634, 16.994], [3.919, 3.434, 16.826], [7.074, 8.074, 17.75], [7.142, 1.728, 17.766], [7.113, 11.17, 17.726], [7.119, 4.923, 17.461], [4.58, 6.46, 17.901], [4.59, 0.19, 18.14], [1.294, 9.636, 18.184], [1.281, 3.337, 18.08], [5.462, 9.624, 19.665], [5.46, 3.408, 19.53], [0.408, 6.442, 19.585], [0.456, 0.196, 19.702], [2.943, 11.153, 20.173], [2.946, 4.924, 19.991], [2.985, 8.008, 19.983], [2.942, 1.796, 20.052], [8.133, 9.656, 20.852], [8.087, 3.347, 20.744], [6.094, 6.471, 20.713], [6.134, 0.142, 20.776]]}, "structure_relaxed_in_r2scan": {"lattice_angstrom": [[8.349, 0.0, 0.0], [0.0, 12.523, 0.0], [1.905, -4.548, 37.849]], "species": ["Sc", "Sn", "Sn", "Sc", "Sn", "Sn", "Sc", "Sc", "P", "Sc", "Sc", "Sc", "Sc", "Sc", "Sc", "Sc", "P", "P", "P", "P", "Sc", "P", "P", "In", "Sc", "In", "In", "In", "In", "In", "P", "P", "P", "P", "P", "P", "In", "In", "In", "In", "In", "In", "P", "P", "P", "P", "P", "P", "In", "In", "In", "In", "In", "In", "P", "P", "P", "P", "P", "P", "In", "In", "In", "In", "In", "In", "P", "P", "P", "P", "P", "P", "In", "In", "In", "In", "In", "In", "P", "P", "P", "P", "P", "P", "In", "In", "In", "In", "In", "In", "P", "P", "P", "P", "P", "P", "In", "In", "In", "In", "In", "In", "P", "P", "P", "P", "P", "P", "In", "In", "In", "In", "In", "In", "Sc", "P", "P", "P", "P", "P", "Sc", "Sc", "P", "Sc", "Sc", "Sc", "Sc", "Sc", "Sc", "P", "Sn", "Sn", "Sn", "Sc", "Sc", "Sn", "Sc", "Sc", "Sc", "Sc", "Sc", "Sc", "Sc", "Sc", "Sc", "Sn", "Sn", "Sn", "Sn", "Sn", "Sn", "Sn", "Sn", "Sc", "Sc", "Sc", "Sc", "Sc", "Sc", "Sc", "Sc"], "cartesian_positions_angstrom": [[3.23, 8.069, -15.469], [0.155, 7.9, -15.438], [1.911, 4.843, -15.395], [7.126, 11.023, -15.386], [1.89, 11.078, -15.401], [0.193, 1.452, -15.332], [3.229, 1.511, -15.327], [7.263, 4.852, -15.163], [5.233, 3.237, -15.095], [4.41, 5.4, -13.82], [6.128, 8.193, -13.679], [6.026, 1.285, -13.498], [4.097, 10.906, -13.353], [1.022, 9.444, -13.115], [1.287, 6.385, -13.003], [1.511, 3.064, -13.002], [3.534, 8.069, -12.939], [6.865, 10.882, -12.832], [3.272, 0.943, -12.801], [6.738, 5.761, -12.696], [0.802, 12.475, -12.698], [7.838, 2.048, -11.884], [3.097, 4.789, -11.727], [7.91, 7.694, -11.114], [5.188, 6.084, -10.648], [2.537, 10.548, -10.622], [5.527, 10.612, -10.427], [3.144, 2.129, -10.285], [5.983, 2.181, -10.078], [1.651, 6.064, -9.95], [6.229, 8.327, -9.209], [2.188, 0.017, -8.973], [2.199, 8.421, -8.969], [6.196, 4.427, -8.861], [6.308, 12.486, -8.826], [1.982, 3.947, -8.645], [4.203, 12.511, -7.382], [4.147, 4.19, -7.33], [4.163, 8.351, -7.381], [0.104, 12.509, -7.471], [-0.136, 4.148, -7.288], [0.004, 8.4, -7.516], [4.181, 2.076, -5.883], [4.182, 6.288, -5.884], [4.198, 10.428, -5.899], [-0.024, 2.026, -5.884], [-0.008, 6.324, -5.934], [0.009, 10.433, -5.941], [6.262, 10.436, -4.428], [6.262, 2.087, -4.428], [6.262, 6.262, -4.428], [2.087, 10.436, -4.428], [2.087, 2.087, -4.428], [2.087, 6.262, -4.428], [6.262, 0.0, -2.952], [6.262, 4.174, -2.952], [6.262, 8.349, -2.952], [2.087, 0.0, -2.952], [2.087, 4.174, -2.952], [2.087, 8.349, -2.952], [0.0, 8.349, -1.476], [0.0, 12.524, -1.476], [0.0, 4.174, -1.476], [4.174, 8.349, -1.476], [4.174, 12.524, -1.476], [4.174, 4.174, -1.476], [0.0, 10.436, 0.0], [0.0, 2.087, 0.0], [0.0, 6.262, 0.0], [4.174, 10.436, 0.0], [4.174, 2.087, 0.0], [4.174, 6.262, 0.0], [2.087, 6.262, 1.476], [2.087, 10.436, 1.476], [2.087, 2.087, 1.476], [6.262, 6.262, 1.476], [6.262, 10.436, 1.476], [6.262, 2.087, 1.476], [2.087, 8.349, 2.952], [2.087, 0.0, 2.952], [2.087, 4.174, 2.952], [6.262, 8.349, 2.952], [6.262, 0.0, 2.952], [6.262, 4.174, 2.952], [4.174, 4.174, 4.428], [4.174, 8.349, 4.428], [4.174, 12.524, 4.428], [0.0, 4.174, 4.428], [0.0, 8.349, 4.428], [0.0, 0.0, 4.428], [4.147, 6.262, 5.91], [4.159, 10.44, 5.912], [4.19, 2.086, 5.92], [0.016, 6.261, 5.914], [-0.016, 10.438, 5.896], [0.038, 2.084, 5.93], [6.288, 2.082, 7.383], [6.255, 6.211, 7.34], [6.256, 10.412, 7.379], [2.118, 2.082, 7.438], [2.078, 6.326, 7.442], [2.057, 10.5, 7.38], [2.405, 4.202, 8.829], [1.973, 8.454, 8.872], [6.257, 12.517, 8.872], [6.194, 8.253, 8.904], [2.056, 12.525, 8.997], [6.421, 4.177, 8.987], [4.063, 8.985, 10.24], [0.391, 4.156, 10.301], [4.207, 11.852, 10.297], [4.335, 3.187, 10.372], [8.304, 9.046, 10.413], [8.29, 12.23, 10.483], [6.119, 6.277, 10.894], [0.244, 6.514, 11.477], [4.435, 7.612, 12.41], [1.107, 2.561, 12.537], [5.762, 4.304, 12.578], [4.643, 0.134, 12.73], [6.949, 1.754, 12.707], [7.317, 10.847, 12.876], [1.468, 10.002, 12.865], [1.854, 0.082, 13.285], [8.224, 4.837, 13.335], [1.978, 7.351, 13.274], [3.941, 9.983, 13.481], [3.701, 2.934, 13.322], [4.988, 6.102, 14.576], [2.618, 4.954, 14.686], [7.966, 0.123, 15.22], [6.261, 9.578, 15.257], [7.852, 6.958, 15.214], [1.0, 2.869, 15.231], [4.88, 0.276, 15.258], [6.273, 3.168, 15.237], [0.964, 9.758, 15.35], [1.899, 6.46, 16.757], [1.939, 0.154, 16.975], [3.936, 9.64, 16.984], [3.911, 3.448, 16.82], [7.08, 8.075, 17.754], [7.148, 1.74, 17.745], [7.11, 11.181, 17.709], [7.113, 4.922, 17.413], [4.569, 6.47, 17.864], [4.582, 0.193, 18.119], [1.298, 9.648, 18.173], [1.278, 3.355, 18.062], [5.464, 9.642, 19.653], [5.462, 3.412, 19.511], [0.411, 6.424, 19.564], [0.449, 0.205, 19.692], [2.937, 11.157, 20.181], [2.951, 4.929, 19.978], [2.99, 8.003, 19.95], [2.938, 1.803, 20.019], [8.127, 9.681, 20.843], [8.076, 3.355, 20.73], [6.095, 6.456, 20.709], [6.136, 0.154, 20.761]]}}, {"contact_face": "(10-10)", "contact_strains_percent": [5.1, -3.1], "area_angstrom2": 104.6, "formula": "In48P55Sc41Sn16", "electron_barrier_eV": 0.2, "hole_barrier_eV": 1.13, "interface_energy_J_per_m2": -0.96, "k_mesh": [4, 2, 1], "largest_force_eV_per_angstrom": 0.093, "relaxation_settled": true, "thickest_mixed_layer_angstrom": 4.7, "contact_atoms": 57, "contact_atoms_over_3.6_angstrom_from_the_semiconductors": 22, "structure_from_the_learned_potential": {"lattice_angstrom": [[4.174, 4.174, 0.0], [-12.523, 12.523, 0.0], [-1.375, 4.79, 37.333]], "species": ["Sn", "Sc", "Sc", "Sn", "Sc", "Sn", "Sn", "Sc", "P", "P", "Sc", "Sc", "Sc", "Sc", "Sc", "P", "Sc", "Sc", "P", "Sc", "P", "P", "In", "Sc", "In", "In", "In", "In", "In", "P", "P", "P", "P", "P", "P", "In", "In", "In", "In", "In", "In", "P", "P", "P", "P", "P", "P", "In", "In", "In", "In", "In", "In", "P", "P", "P", "P", "P", "P", "In", "In", "In", "In", "In", "In", "P", "P", "P", "P", "P", "P", "In", "In", "In", "In", "In", "In", "P", "P", "P", "P", "P", "P", "In", "In", "In", "In", "In", "In", "P", "P", "P", "P", "P", "P", "In", "In", "In", "In", "In", "In", "P", "P", "P", "P", "P", "P", "In", "In", "In", "In", "In", "In", "Sc", "P", "P", "P", "Sc", "P", "P", "Sc", "Sc", "Sc", "Sc", "Sc", "Sc", "Sc", "P", "Sc", "P", "Sn", "Sn", "Sc", "Sc", "Sn", "Sn", "Sc", "Sc", "Sc", "Sc", "Sc", "Sc", "Sc", "Sc", "Sn", "Sn", "Sn", "Sn", "Sn", "Sn", "Sn", "Sn", "Sc", "Sc", "Sc", "Sc", "Sc", "Sc", "Sc", "Sc"], "cartesian_positions_angstrom": [[-8.95, 8.949, -15.113], [0.241, 4.015, -15.202], [-0.92, 9.237, -15.209], [-8.197, 12.538, -15.053], [-5.955, 10.162, -15.118], [-2.762, 2.929, -15.179], [-2.116, 6.184, -15.17], [-11.153, 11.358, -15.008], [-5.496, 7.613, -15.088], [0.793, 1.409, -14.955], [-9.767, 14.591, -13.329], [-3.122, 11.319, -13.311], [-3.774, 7.943, -13.218], [-0.976, 1.67, -13.113], [-8.613, 10.691, -12.835], [1.169, 4.156, -12.829], [-0.329, 6.434, -12.817], [-6.36, 12.63, -12.557], [-1.451, 9.084, -12.692], [-2.91, 4.709, -12.61], [-5.457, 10.08, -12.571], [-7.196, 15.2, -12.416], [1.081, 1.027, -10.931], [0.016, 3.985, -10.535], [1.76, 6.431, -10.424], [-2.099, 6.432, -10.332], [-5.189, 6.204, -10.395], [-6.861, 10.309, -10.307], [-9.898, 10.384, -10.122], [2.006, 4.174, -8.989], [-6.219, 8.225, -9.013], [-6.275, 12.394, -8.909], [-2.022, 4.262, -8.779], [-1.955, 8.479, -8.874], [-10.492, 12.454, -8.818], [-4.121, 12.437, -7.432], [-8.346, 12.556, -7.377], [0.024, 8.369, -7.303], [-4.139, 8.43, -7.464], [4.08, 4.147, -7.415], [0.087, 4.182, -7.284], [-8.349, 10.402, -5.966], [-8.37, 14.618, -5.906], [-4.155, 6.336, -5.93], [-4.175, 10.426, -5.897], [-0.006, 2.05, -5.911], [0.011, 6.273, -5.872], [-6.262, 6.262, -4.428], [-6.262, 10.436, -4.428], [2.087, 6.262, -4.428], [-2.087, 6.262, -4.428], [-6.262, 14.611, -4.428], [-10.436, 14.611, -4.428], [-6.262, 8.349, -2.952], [-6.262, 12.524, -2.952], [-2.087, 4.174, -2.952], [-2.087, 8.349, -2.952], [-10.436, 12.524, -2.952], [2.087, 4.174, -2.952], [0.0, 8.349, -1.476], [-4.174, 8.349, -1.476], [4.174, 4.174, -1.476], [0.0, 4.174, -1.476], [-4.174, 12.524, -1.476], [-8.349, 12.524, -1.476], [-4.174, 6.262, 0.0], [-4.174, 10.436, 0.0], [0.0, 2.087, 0.0], [0.0, 6.262, 0.0], [-8.349, 10.436, 0.0], [-8.349, 14.611, 0.0], [2.087, 6.262, 1.476], [-2.087, 6.262, 1.476], [-6.262, 14.611, 1.476], [-10.436, 14.611, 1.476], [-2.087, 10.436, 1.476], [-6.262, 10.436, 1.476], [-2.087, 4.174, 2.952], [-2.087, 8.349, 2.952], [-10.436, 12.524, 2.952], [2.087, 4.174, 2.952], [-6.262, 8.349, 2.952], [-6.262, 12.524, 2.952], [4.174, 4.174, 4.428], [0.0, 4.174, 4.428], [-4.174, 12.524, 4.428], [-8.349, 12.524, 4.428], [0.0, 8.349, 4.428], [-4.174, 8.349, 4.428], [-0.022, 2.087, 5.901], [-0.061, 6.253, 5.878], [-8.311, 10.429, 5.969], [-8.26, 14.614, 5.947], [-4.198, 6.252, 5.871], [-4.22, 10.456, 5.93], [-6.176, 14.59, 7.504], [-10.42, 14.726, 7.301], [-2.097, 10.459, 7.315], [-6.252, 10.496, 7.505], [2.019, 6.269, 7.33], [-2.142, 6.202, 7.349], [-2.146, 8.344, 8.748], [2.037, 4.248, 8.863], [-6.092, 8.295, 8.878], [-2.209, 4.138, 8.856], [-10.342, 12.676, 8.918], [-6.336, 12.508, 9.177], [-8.502, 14.188, 10.15], [-4.02, 12.367, 10.251], [-0.19, 7.833, 10.217], [-0.068, 3.868, 10.31], [-0.14, 0.76, 10.443], [-4.021, 8.116, 10.441], [-10.144, 11.435, 11.162], [-3.878, 10.338, 11.921], [-3.21, 6.249, 12.158], [-8.324, 9.827, 12.22], [-2.441, 3.662, 12.382], [1.976, 5.091, 12.524], [-9.565, 13.502, 12.5], [-7.007, 12.498, 12.383], [-0.561, 5.971, 12.585], [-1.516, 9.548, 12.888], [0.713, 2.597, 12.964], [-5.916, 9.208, 12.981], [-8.54, 15.834, 13.202], [-4.258, 12.029, 14.532], [-5.814, 7.243, 14.634], [-3.22, 6.616, 14.781], [0.42, 0.948, 14.933], [-0.188, 7.82, 14.899], [-6.551, 14.21, 14.869], [2.032, 5.551, 15.022], [-9.549, 12.988, 14.991], [-0.99, 4.311, 14.977], [-7.174, 10.902, 14.959], [-5.578, 8.999, 16.558], [0.745, 2.707, 16.766], [-1.891, 9.619, 16.555], [-8.201, 15.85, 16.742], [-0.605, 6.132, 17.371], [-6.872, 12.49, 17.416], [-2.689, 4.058, 17.396], [-8.957, 10.367, 17.232], [-3.936, 11.584, 17.576], [2.316, 5.286, 17.894], [-3.539, 7.035, 17.692], [-9.794, 13.294, 17.863], [-6.708, 10.121, 19.24], [-0.412, 3.899, 19.411], [-0.801, 8.465, 19.288], [-7.036, 14.736, 19.337], [-3.773, 9.336, 19.621], [2.537, 3.032, 19.875], [-5.844, 7.218, 19.698], [0.435, 0.96, 19.794], [-2.381, 5.922, 20.474], [-8.641, 12.082, 20.423], [-5.104, 12.719, 20.369], [1.186, 6.492, 20.504]]}, "structure_relaxed_in_r2scan": {"lattice_angstrom": [[4.174, 4.174, 0.0], [-12.523, 12.523, 0.0], [-1.408, 4.721, 37.291]], "species": ["Sn", "Sc", "Sc", "Sn", "Sc", "Sn", "Sn", "Sc", "P", "P", "Sc", "Sc", "Sc", "Sc", "Sc", "P", "Sc", "Sc", "P", "Sc", "P", "P", "In", "Sc", "In", "In", "In", "In", "In", "P", "P", "P", "P", "P", "P", "In", "In", "In", "In", "In", "In", "P", "P", "P", "P", "P", "P", "In", "In", "In", "In", "In", "In", "P", "P", "P", "P", "P", "P", "In", "In", "In", "In", "In", "In", "P", "P", "P", "P", "P", "P", "In", "In", "In", "In", "In", "In", "P", "P", "P", "P", "P", "P", "In", "In", "In", "In", "In", "In", "P", "P", "P", "P", "P", "P", "In", "In", "In", "In", "In", "In", "P", "P", "P", "P", "P", "P", "In", "In", "In", "In", "In", "In", "Sc", "P", "P", "P", "Sc", "P", "P", "Sc", "Sc", "Sc", "Sc", "Sc", "Sc", "Sc", "P", "Sc", "P", "Sn", "Sn", "Sc", "Sc", "Sn", "Sn", "Sc", "Sc", "Sc", "Sc", "Sc", "Sc", "Sc", "Sc", "Sn", "Sn", "Sn", "Sn", "Sn", "Sn", "Sn", "Sn", "Sc", "Sc", "Sc", "Sc", "Sc", "Sc", "Sc", "Sc"], "cartesian_positions_angstrom": [[-8.909, 9.127, -14.958], [0.26, 4.079, -15.314], [-0.8, 9.326, -15.19], [-8.25, 12.619, -15.014], [-5.894, 10.262, -14.994], [-2.72, 2.925, -15.232], [-2.013, 6.292, -15.244], [-11.284, 11.456, -15.038], [-5.368, 7.714, -15.06], [0.746, 1.495, -15.058], [-9.936, 14.729, -13.421], [-2.929, 11.351, -13.301], [-3.558, 8.053, -13.253], [-0.972, 1.537, -13.175], [-9.087, 11.144, -12.639], [0.418, 4.104, -12.838], [-0.323, 6.66, -12.854], [-6.404, 12.665, -12.561], [-1.196, 9.22, -12.657], [-2.394, 4.563, -12.75], [-5.107, 10.179, -12.507], [-7.576, 15.276, -12.48], [1.347, 0.923, -11.055], [0.016, 3.803, -10.404], [1.567, 6.424, -10.477], [-2.074, 6.424, -10.352], [-5.083, 6.186, -10.25], [-6.886, 10.366, -10.491], [-10.062, 10.173, -10.071], [2.037, 4.194, -8.996], [-6.276, 8.276, -9.081], [-6.292, 12.251, -8.773], [-2.032, 4.22, -8.805], [-1.98, 8.451, -8.844], [-10.463, 12.368, -8.848], [-4.098, 12.429, -7.43], [-8.372, 12.51, -7.346], [0.015, 8.36, -7.298], [-4.192, 8.443, -7.512], [4.108, 4.124, -7.448], [0.094, 4.174, -7.28], [-8.356, 10.374, -5.924], [-8.372, 14.606, -5.904], [-4.163, 6.345, -5.936], [-4.169, 10.412, -5.889], [0.001, 2.028, -5.911], [0.011, 6.265, -5.862], [-6.262, 6.262, -4.428], [-6.262, 10.436, -4.428], [2.087, 6.262, -4.428], [-2.087, 6.262, -4.428], [-6.262, 14.611, -4.428], [-10.436, 14.611, -4.428], [-6.262, 8.349, -2.952], [-6.262, 12.524, -2.952], [-2.087, 4.174, -2.952], [-2.087, 8.349, -2.952], [-10.436, 12.524, -2.952], [2.087, 4.174, -2.952], [0.0, 8.349, -1.476], [-4.174, 8.349, -1.476], [4.174, 4.174, -1.476], [0.0, 4.174, -1.476], [-4.174, 12.524, -1.476], [-8.349, 12.524, -1.476], [-4.174, 6.262, 0.0], [-4.174, 10.436, 0.0], [0.0, 2.087, 0.0], [0.0, 6.262, 0.0], [-8.349, 10.436, 0.0], [-8.349, 14.611, 0.0], [2.087, 6.262, 1.476], [-2.087, 6.262, 1.476], [-6.262, 14.611, 1.476], [-10.436, 14.611, 1.476], [-2.087, 10.436, 1.476], [-6.262, 10.436, 1.476], [-2.087, 4.174, 2.952], [-2.087, 8.349, 2.952], [-10.436, 12.524, 2.952], [2.087, 4.174, 2.952], [-6.262, 8.349, 2.952], [-6.262, 12.524, 2.952], [4.174, 4.174, 4.428], [0.0, 4.174, 4.428], [-4.174, 12.524, 4.428], [-8.349, 12.524, 4.428], [0.0, 8.349, 4.428], [-4.174, 8.349, 4.428], [-0.028, 2.095, 5.893], [-0.074, 6.248, 5.882], [-8.311, 10.425, 5.948], [-8.262, 14.622, 5.937], [-4.199, 6.247, 5.862], [-4.219, 10.451, 5.926], [-6.17, 14.609, 7.504], [-10.424, 14.73, 7.295], [-2.092, 10.443, 7.321], [-6.259, 10.494, 7.508], [2.014, 6.25, 7.338], [-2.164, 6.136, 7.378], [-2.177, 8.306, 8.729], [2.097, 4.23, 8.868], [-6.118, 8.288, 8.88], [-2.225, 4.072, 8.897], [-10.3, 12.703, 8.881], [-6.367, 12.527, 9.148], [-8.483, 14.272, 10.144], [-4.061, 12.347, 10.24], [-0.256, 7.715, 10.198], [-0.018, 4.098, 10.332], [-0.108, 0.853, 10.481], [-4.037, 8.145, 10.445], [-10.169, 11.464, 11.114], [-3.907, 10.358, 11.911], [-3.224, 6.263, 12.133], [-8.367, 9.822, 12.199], [-2.381, 3.665, 12.184], [1.995, 5.116, 12.502], [-9.51, 13.494, 12.504], [-6.96, 12.566, 12.406], [-0.558, 6.015, 12.635], [-1.499, 9.563, 12.843], [0.772, 2.541, 12.98], [-5.947, 9.268, 12.98], [-8.531, 15.827, 13.192], [-4.237, 12.047, 14.553], [-5.82, 7.268, 14.584], [-3.221, 6.629, 14.744], [0.427, 0.906, 14.913], [-0.144, 7.859, 14.862], [-6.542, 14.197, 14.91], [2.04, 5.515, 14.989], [-9.543, 12.992, 15.011], [-1.022, 4.274, 14.911], [-7.172, 10.941, 14.984], [-5.549, 9.001, 16.542], [0.737, 2.69, 16.732], [-1.917, 9.647, 16.491], [-8.21, 15.862, 16.763], [-0.588, 6.097, 17.238], [-6.899, 12.536, 17.466], [-2.696, 4.046, 17.36], [-8.959, 10.397, 17.231], [-3.931, 11.639, 17.579], [2.306, 5.29, 17.882], [-3.517, 7.025, 17.652], [-9.825, 13.286, 17.904], [-6.692, 10.129, 19.213], [-0.405, 3.881, 19.318], [-0.861, 8.455, 19.141], [-7.042, 14.792, 19.376], [-3.784, 9.367, 19.566], [2.533, 3.024, 19.893], [-5.812, 7.206, 19.643], [0.415, 0.976, 19.87], [-2.42, 5.89, 20.363], [-8.632, 12.147, 20.48], [-5.074, 12.744, 20.322], [1.148, 6.482, 20.427]]}}], "notes_on_the_results": {"notes": ["in cells 1 and 2 the two interfaces together are rich in the semiconductor's anions, as the search could choose among a face's endings and add atoms; a real contact with fewer to draw on could have another barrier", "the chemical potentials given are in the middle of the range that the two crystals allow; the search could add or remove atoms at those, as if from a reservoir, and the interface energy includes what that gained; had the two crystals been their only source, with pure elements left over, the same cells would give about 0.0 J/m², or less if those elements reacted in turn", "at electron barriers under 0.09 eV the Fermi level is inside r²SCAN's own conduction band, whose electrons may hold the barrier up", "in all of its cells the two crystals have mixed, so the interface isn't abrupt: the barrier there is that of the mixed layer found, and not of the contact's own crystal and face, and the interface energy includes the heat of that reaction, as far as this thin cell and short search let it go"]}, "run_times": ["structure search with the learned potential PET-MAD, 2 runs (160 to 161 atoms): 748 to 776 s each on 16 vCPUs (AMD EPYC).", "r²SCAN relaxation in our DFT code, 2 runs (160 to 161 atoms): 357 to 712 s each on 16 vCPUs (Intel Xeon).", "r²SCAN single point in our DFT code (161 atoms): 1,134 s on 16 vCPUs (Intel Xeon).", "r²SCAN single point in our DFT code (160 atoms): 109 s on 16 vCPUs (AMD EPYC)."]}